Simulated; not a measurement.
{"formula": "CsSbSiS4", "space_group": "P2_1/m", "property": "effective masses", "method": {"name": "r²SCAN+rVV10 without spin–orbit coupling or phonons, as the bare bands' conductivity masses, averaged over each edge's carriers at 300 K", "program": "The DFT code and BoltzTraP2 26.3.1", "known_error": "In our tests against HSE06 with spin–orbit coupling, r²SCAN's mean masses were 8% off for the electrons of 12 semiconductors and 13% off for the holes of nine, which were mostly too light."}, "notes": ["A carrier's mass is the harmonic mean over directions.", "The distance to the next band is the least at one k-point, among the states within 0.1 eV of the edge.", "Spin–orbit coupling on its heavy atoms can change the masses markedly.", "Coordinates of k are in the reciprocal axes of the conventional cell.", "The remaining notes are on the crystal's structure and ground state.", "The gap in r²SCAN+rVV10 is typically 20 to 30% too narrow, by our tests."], "values": {"electron_mass_mₑ": 0.59, "electron_masses_by_direction_mₑ": {"along a": 0.3, "along b": 0.68, "normal to the ab plane": 5.5}, "electron_density_of_states_mass_mₑ": 0.9, "effective_density_of_conduction_states_at_300_K_per_cm3": 2.1e+19, "conduction_bottom_at": "zone-boundary point k = (0.5, 0, −0.5)", "distance_to_the_next_conduction_band_eV": 0.43, "hole_mass_mₑ": 2.2, "hole_masses_by_direction_mₑ": {"along b": 1.7, "at 20° from the normal to the bc plane": 2.1, "at 7° from [10−1]": 3.2}, "hole_density_of_states_mass_mₑ": 3.4, "effective_density_of_valence_states_at_300_K_per_cm3": 1.5e+20, "valence_top_at": "near k = (0.5, 0.2, 0)", "distance_to_the_next_valence_band_eV": 0.15}, "structure": {"cell": {"a": 6.485, "b": 6.709, "c": 9.531, "beta": 110.78}, "sites": [["Cs", "2e", 0.2139, 0.25, 0.4416], ["Sb", "2e", 0.2766, 0.25, 1.0064], ["Si", "2e", 0.7249, 0.25, 0.8273], ["S", "2e", 0.9051, 0.25, 0.6879], ["S", "2e", 0.9261, 0.25, 0.0623], ["S", "4f", 0.4924, 0.4976, 0.2096]], "relaxed_in": "r²SCAN+rVV10", "starting_structure": "a calculated one from the Alexandria database"}, "ground_state": {"method": "r²SCAN+rVV10", "program": "dft", "energy_above_hull_meV_per_atom": 22, "magnetic_order": "none"}, "notes_on_the_results": {"notes": ["The remaining notes are on the crystal's structure and ground state.", "The crystal lies 22 meV per atom above another structure of this formula, one from our own calculations in space group P2_1."]}, "run_times": {"this_property": ["r²SCAN+rVV10 single point with band energies, 6 runs (14 atoms, 24 k-points): from 7 s (bands at 127 k-points) to 38 s (bands at 320 k-points) on 16 vCPUs (Intel Xeon), summing to 1.9 min.", "r²SCAN+rVV10 single point with band energies (14 atoms, 24 k-points, bands at 1 k-point): 10 s on 4 vCPUs (Intel Xeon).", "BoltzTraP2, band interpolation and Boltzmann transport (14 atoms, 6 bands, 669 irreducible k-points): 23 s on 4 vCPUs (AMD EPYC).", "Together these used 33 vCPU-minutes."]}}